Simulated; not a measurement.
{"material": "amorphous La₂Si₂O₇", "defect": "P in place of La", "method": "These results are calculated by density functional theory, in the hybrid HSE06 unless a key names another functional. The film is modelled by 6 periodic cells, with no surface, which were chosen from 8 for a low energy, a wide gap and few dangling bonds. First the learned potential PET-MAD-S 1.6 quenched them from the melt at about 70 K/ps, with springs to keep hot anions from pairing. r²SCAN then aged each by keeping whichever of over 100 local disturbances lowered it, and r²SCAN+rVV10 relaxed it to zero stress. Plain r²SCAN then relaxed its atoms once more. Each site is a random La atom of a cell. The film only relaxes about the defect, and isn't melted or annealed with it, so an impurity that was there during growth may be bonded otherwise. Our plane-wave PAW DFT code relaxed each charge at fixed volume and spin, first in r²SCAN (500 eV) from distorted starts and from the neighbouring charges' structures, and then in HSE06 (450 eV) from the best of those, at Γ. Spin–orbit coupling and zero-point motion are left out. Charged cells have Kumagai and Oba's correction, and vertical levels that of Gake et al., both in our own code, with the film's dielectric constants from perturbation theory in r²SCAN, at Γ in one to three of its cells.", "known_error": "In our tests, mostly on vacancies, H and main-group guests in oxides and nitrides, a site's thermodynamic level in HSE06 moved by 0.05 eV in VASP at the same structures (root mean square), by 0.2 in a cell four times as large, and by 0.2 with 60% more starts, which moved a mean of six sites by 0.1. Most hardly moved, and a few by 1 eV or more. Those starts moved HSE06's vertical levels by 0.4 eV, and formation energies in both HSE06 and r²SCAN by 0.2, apart from two sites in Si₃N₄. Where we compared them, HSE06's gaps of such cells lay from about 1.5 eV under measured ones (SiO₂ and AlN) to about 1 over (Nb₂O₅), so whether a level near an edge is in a real film's gap isn't settled.", "check_against_measurements": "In HSE06, eleven vertical levels in amorphous oxides were 0.9 eV from measured absorption, photoemission and detrapping energies (root mean square), which misses our bar of 0.6, though an absorption also has the attraction that these leave out. The error in a change was 1.2 eV, against 2.1 for predicting none. HSE06's thermodynamic levels in two silicate glasses failed against redox potentials in melts: under 80% of pairs were in order, and changes were worse than predicting none. A melt compensates each charge and these cells don't, and the errors follow the defect's charge, by about 1 eV for each unit.", "definitions": "A level is the Fermi level at which two relaxed charges are equal in energy, whatever barrier lies between them. A vertical level keeps the atoms of its first charge, and has no attraction between electron and hole. Each method's edges are its own highest filled and lowest empty levels of the same cell with nothing added. They can be tail states, and they and the film's own traps can lie on the miscoordinated atoms that a fast quench leaves. U is the level at which a charge gains an electron less that at which it loses one. It is given only at sites where every carrier is on or beside the defect, and the spin on the P changes in both steps with no bond between anions made or broken, so its mean needn't be the difference of the mean levels. A carrier counts as spread if under about half of it lies in a sphere of 15 atoms' volume. So small a cell can't hold a shallow, hydrogen-like state. A state with no unpaired electron is spin-restricted. Each method has its own state of each charge, which is the lowest that it found, except that one with a spread carrier has to be 0.7 eV lower to count, and one with a carrier trapped elsewhere 0.5 eV. Charges that weren't tried can be lower, as the film itself can trap further carriers. A bond is any contact within 0.45 Å of the covalent radii's sum that no third atom bridges at over 80°. Formation energies have the Fermi level at the method's own valence edge, and exchange atoms with black P and double hcp La. They leave out what the glass itself gained, where undoing the defect shows a gain. If the P held all the change, its formal valence would be the charge plus 3. An atom's spin or share is that in its Voronoi cell.", "charges_tried": ["+2", "+1", "0", "−1"], "site": "6 of 6", "place_angstrom": [5.47, 8.17, 4.59], "bonds_of_the_La_that_was_there_in_r2scan": "O at 2.23, O at 2.40, O at 2.45, O at 2.46, O at 2.47, O at 2.72, O at 3.15 Å", "the_host_cells_atoms_by_number_of_bonds_in_r2scan": {"La": {"6": 3, "7": 9, "8": 8}, "O": {"2": 5, "3": 45, "4": 20}, "Si": {"4": 20}}, "structure_before_relaxing_made_from_the_r2scan_host": {"lattice_angstrom": [[11.977, -0.311, 0.285], [-0.309, 11.547, -0.32], [0.277, -0.315, 11.584]], "positions_angstrom": {"La1": [6.48, 7.74, 9.42], "La2": [6.66, 2.02, 5.07], "La3": [6.73, 9.96, 1.28], "La4": [9.79, 0.38, -0.18], "La5": [0.75, 9.2, 0.28], "La6": [9.28, 1.43, 8.03], "La7": [9.36, 7.27, 3.29], "La8": [0.95, -0.21, 9.03], "La9": [10.35, 4.17, 1.32], "La10": [0.18, 10.12, 3.99], "La11": [3.38, 5.8, 7.99], "La12": [4.55, 1.27, 8.06], "La13": [1.19, 6.81, 2.99], "La14": [9.71, 8.81, 7.21], "La15": [10.14, 1.26, 3.69], "La16": [2.3, 3.26, 2.92], "La17": [10.43, 4.46, 5.61], "La18": [10.85, 5.68, 9.47], "La19": [4.13, 1.22, 0.53], "O20": [10.9, 0.72, 9.35], "O21": [4.3, 6.11, 5.93], "O22": [7.11, 6.42, 4.7], "O23": [6.88, 0.84, 7.22], "O24": [5.88, 3.31, 6.88], "O25": [1.76, 9.28, 9.64], "O26": [8.2, 0.31, 10.0], "O27": [4.76, 9.42, 2.6], "O28": [12.27, -0.19, 2.82], "O29": [6.24, 9.87, 10.7], "O30": [9.47, 3.77, 10.65], "O31": [1.03, 2.46, 6.84], "O32": [11.06, 7.54, 11.03], "O33": [10.6, 5.21, 3.43], "O34": [10.61, 9.65, 9.42], "O35": [6.36, 10.16, 8.28], "O36": [7.37, 7.7, 7.06], "O37": [9.0, 10.79, 2.36], "O38": [4.6, 4.47, 3.8], "O39": [3.07, 10.6, 7.9], "O40": [2.05, 1.42, 4.75], "O41": [12.03, 2.73, 4.66], "O42": [4.12, 8.09, 8.87], "O43": [1.0, 4.77, 1.53], "O44": [1.9, 1.77, 1.2], "O45": [6.54, 0.85, 1.4], "O46": [1.96, 8.95, 2.43], "O47": [4.11, 1.54, 3.18], "O48": [1.06, 5.03, 7.97], "O49": [8.48, 10.72, 6.93], "O50": [2.17, 5.01, 4.57], "O51": [11.52, 7.1, 7.72], "O52": [6.55, 3.22, 2.64], "O53": [7.26, 5.24, 10.86], "O54": [7.47, 9.0, 3.43], "O55": [11.27, 1.8, 1.48], "O56": [9.02, 2.71, 5.3], "O57": [3.42, 3.42, 8.47], "O58": [4.2, 3.59, 1.38], "O59": [4.5, 0.99, 5.71], "O60": [8.79, 9.69, -0.13], "O61": [8.8, 2.25, 1.72], "O62": [9.44, 6.7, 5.76], "O63": [9.03, 7.57, 9.39], "O64": [5.59, 0.6, 10.04], "O65": [7.43, 3.43, 8.99], "O66": [1.95, 6.67, 11.94], "O67": [12.51, -0.58, 11.76], "O68": [2.17, 8.09, 7.31], "O69": [0.2, 9.83, 6.65], "O70": [2.98, 1.52, 10.12], "O71": [0.68, 7.87, 5.06], "O72": [5.75, 5.52, 8.5], "O73": [10.85, 3.44, 7.93], "O74": [9.69, 9.52, 4.64], "O75": [3.6, 6.93, 3.56], "O76": [2.86, 10.77, 3.8], "O77": [0.92, 2.81, 9.33], "O78": [5.92, 5.64, 1.75], "O79": [5.99, 10.03, 5.71], "O80": [2.6, 4.29, 10.76], "O81": [3.07, 10.71, 0.98], "O82": [12.04, 4.78, 11.23], "O83": [7.89, 5.05, 6.98], "O84": [8.52, 6.01, 1.39], "O85": [11.41, 8.09, 2.69], "O86": [8.15, 0.09, 4.7], "O87": [11.52, 0.4, 5.7], "O88": [6.63, 7.78, 0.38], "O89": [7.19, 2.75, 11.6], "Si90": [0.62, 1.9, 5.38], "Si91": [2.9, 9.1, 8.48], "Si92": [7.22, 2.29, 1.43], "Si93": [6.64, 4.35, 7.83], "Si94": [7.87, 3.77, 10.53], "Si95": [0.68, 8.25, 6.63], "Si96": [6.78, -0.47, 9.98], "Si97": [7.84, 6.48, 6.12], "Si98": [3.25, 9.93, 2.38], "Si99": [8.46, 10.24, 3.81], "Si100": [5.3, 4.27, 2.32], "Si101": [7.05, 6.28, 0.76], "Si102": [0.5, 1.01, 1.19], "Si103": [1.53, 5.15, 11.66], "Si104": [9.93, 8.52, 10.4], "Si105": [0.46, 3.54, 7.94], "Si106": [3.66, 5.65, 4.53], "Si107": [6.85, 10.77, 6.81], "Si108": [3.55, 0.76, 4.46], "Si109": [2.51, 3.01, 9.75], "P110": [5.47, 8.17, 4.59]}}, "gap_in_hse06_ev": 5.77, "gap_in_r2scan_ev": 4.46, "levels": [{"charges": "+2/+1", "above_valence_edge_in_hse06_ev": 4.01, "below_conduction_edge_in_hse06_ev": 1.76, "above_valence_edge_in_r2scan_ev": 2.89}, {"charges": "+1/0", "above_valence_edge_in_hse06_ev": 2.25, "below_conduction_edge_in_hse06_ev": 3.52, "above_valence_edge_in_r2scan_ev": 1.5}, {"charges": "0/−1", "above_valence_edge_in_hse06_ev": 5.49, "below_conduction_edge_in_hse06_ev": 0.28, "above_valence_edge_in_r2scan_ev": 4.62}, {"charges": "+2/0", "above_valence_edge_in_hse06_ev": 3.13, "below_conduction_edge_in_hse06_ev": 2.64, "above_valence_edge_in_r2scan_ev": 2.19}], "vertical_levels": [{"from_charge": "+1", "to_charge": "+2", "above_valence_edge_in_hse06_ev": -0.28, "below_conduction_edge_in_hse06_ev": 6.05, "notes_on_hse06": ["Here it lies within the valence band."]}, {"from_charge": "+1", "to_charge": "0", "above_valence_edge_in_hse06_ev": 4.63, "below_conduction_edge_in_hse06_ev": 1.13}, {"from_charge": "0", "to_charge": "+1", "above_valence_edge_in_hse06_ev": 0.21, "below_conduction_edge_in_hse06_ev": 5.55}, {"from_charge": "−1", "to_charge": "0", "above_valence_edge_in_hse06_ev": 2.81, "below_conduction_edge_in_hse06_ev": 2.96}], "u_by_charge_in_hse06_ev": {"+1": -1.76, "0": 3.24}, "states_in_hse06": [{"charge": "+2", "unpaired_electrons": 0, "lowest_of_the_charges_tried_at_fermi_levels": "below 3.13 eV", "formation_energy_in_r2scan_ev": 1.02, "correction_included_in_hse06_ev": -0.03, "bonds_of_the_added_P": "O at 1.45, O at 1.54, O at 1.60, O at 1.61 Å", "unpaired_electrons_tried_in_either_method": [0], "starts": {"HSE06": 1, "r²SCAN": 9}, "largest_force_ev_per_angstrom": 0.018, "relaxed_positions_of_atoms_that_moved_over_0.15_angstrom": {"La1": [6.38, 7.83, 9.2], "La2": [6.72, 2.96, 5.21], "La3": [6.81, 9.89, 1.14], "La4": [9.84, 0.69, -0.33], "La5": [0.7, 9.35, 0.17], "La6": [9.31, 1.81, 8.08], "La7": [9.27, 6.94, 3.57], "La9": [10.45, 4.02, 1.47], "La13": [0.97, 6.81, 2.77], "La14": [9.56, 8.83, 7.3], "La15": [9.97, 1.08, 3.86], "La17": [11.38, 4.96, 5.88], "La18": [10.38, 5.74, 9.68], "O20": [10.96, 0.89, 9.28], "O21": [4.3, 5.88, 5.92], "O22": [7.39, 5.4, 5.09], "O23": [6.98, 1.1, 7.26], "O24": [5.78, 3.54, 7.17], "O27": [4.68, 9.34, 2.71], "O28": [12.32, -0.66, 2.54], "O29": [6.43, 9.83, 10.53], "O30": [9.5, 3.15, 10.7], "O31": [0.72, 2.12, 6.94], "O32": [10.98, 7.69, 11.06], "O33": [10.84, 5.24, 3.5], "O34": [10.55, 9.79, 9.41], "O35": [6.57, 10.28, 8.05], "O36": [7.45, 7.48, 7.06], "O37": [8.13, 10.78, 3.07], "O38": [4.86, 4.47, 3.72], "O39": [2.92, 10.69, 7.78], "O40": [2.25, 1.67, 4.86], "O41": [12.15, 2.85, 4.78], "O42": [4.1, 8.25, 8.78], "O43": [0.93, 4.74, 1.37], "O44": [1.89, 1.67, 1.34], "O45": [6.49, 0.68, 1.36], "O47": [4.06, 1.63, 3.05], "O48": [1.29, 4.75, 7.17], "O49": [8.8, 11.09, 6.92], "O50": [2.59, 5.56, 3.88], "O51": [11.46, 6.91, 7.91], "O52": [6.54, 3.05, 2.67], "O53": [7.82, 5.11, 10.87], "O54": [6.75, 8.59, 3.67], "O55": [11.27, 1.68, 1.77], "O56": [8.94, 2.31, 5.35], "O59": [4.73, 1.21, 5.58], "O60": [8.92, 9.97, 0.04], "O61": [8.79, 2.06, 1.81], "O62": [9.54, 6.46, 6.0], "O63": [8.92, 7.81, 9.52], "O64": [5.53, 0.47, 9.95], "O65": [7.21, 3.24, 9.26], "O66": [1.73, 6.76, 11.93], "O67": [12.5, -0.39, 11.62], "O69": [-0.02, 9.6, 6.54], "O70": [3.01, 1.68, 10.21], "O71": [0.56, 7.41, 5.23], "O72": [5.68, 5.57, 8.88], "O73": [10.93, 3.69, 8.01], "O74": [9.1, 9.08, 4.84], "O75": [4.8, 7.04, 3.53], "O76": [2.87, 10.95, 3.78], "O77": [0.98, 3.03, 9.29], "O78": [6.12, 5.44, 1.56], "O79": [4.66, 8.9, 5.25], "O80": [2.54, 4.53, 10.63], "O82": [11.86, 4.83, 11.2], "O83": [8.0, 4.99, 7.65], "O84": [8.72, 5.87, 1.52], "O85": [11.21, 8.07, 2.98], "O86": [7.12, -1.02, 5.68], "O87": [11.75, 0.3, 5.3], "O88": [6.9, 7.68, 0.43], "O89": [7.1, 2.66, 11.79], "Si92": [7.21, 2.08, 1.52], "Si93": [6.57, 4.39, 8.26], "Si94": [7.93, 3.49, 10.69], "Si95": [0.55, 8.07, 6.73], "Si97": [7.98, 6.11, 6.39], "Si98": [3.15, 10.01, 2.46], "Si99": [7.78, 9.81, 4.3], "Si100": [5.41, 4.16, 2.19], "Si101": [7.31, 6.17, 0.75], "Si103": [1.39, 5.24, 11.54], "Si104": [9.89, 8.74, 10.48], "Si106": [4.11, 5.78, 4.38], "Si107": [7.19, 11.14, 6.79], "Si108": [3.68, 0.94, 4.43], "P110": [5.17, 8.48, 3.96]}}, {"charge": "+1", "unpaired_electrons": 1, "carriers": "on or beside the defect", "formation_energy_in_r2scan_ev": 3.91, "correction_included_in_hse06_ev": -0.13, "bonds_of_the_added_P": "O at 1.47, O at 1.59, O at 1.62 Å", "atoms_with_most_spin": [{"atom": "P110", "spin": 0.57}, {"atom": "O79", "spin": 0.21, "from_the_added_atom_angstrom": 1.5, "bonds": "P at 1.47 Å"}], "unpaired_electrons_tried_in_either_method": [1], "starts": {"HSE06": 1, "r²SCAN": 20}, "largest_force_ev_per_angstrom": 0.032, "relaxed_positions_of_atoms_that_moved_over_0.15_angstrom": {"La1": [6.39, 7.8, 9.26], "La2": [6.74, 2.9, 5.19], "La4": [9.74, 0.68, -0.36], "La5": [0.43, 9.31, 0.21], "La6": [9.25, 1.77, 7.96], "La7": [9.4, 7.05, 3.45], "La8": [0.8, -0.17, 8.9], "La9": [10.52, 4.13, 1.4], "La13": [1.2, 6.88, 2.72], "La14": [9.54, 8.79, 7.23], "La15": [10.09, 1.24, 3.9], "La16": [2.19, 3.2, 2.65], "La17": [11.54, 4.98, 5.77], "La18": [10.35, 5.71, 9.57], "La19": [4.27, 1.21, 0.49], "O20": [10.91, 0.9, 9.28], "O21": [4.1, 5.57, 5.99], "O22": [7.27, 5.26, 5.16], "O23": [6.92, 0.88, 7.05], "O24": [5.9, 3.41, 7.2], "O25": [1.71, 9.43, 9.71], "O26": [8.19, 0.42, 9.85], "O27": [4.68, 9.16, 3.12], "O28": [12.01, -0.6, 2.57], "O29": [6.47, 9.84, 10.53], "O30": [9.55, 3.3, 10.75], "O31": [0.82, 2.15, 6.97], "O32": [10.86, 7.65, 11.03], "O33": [11.02, 5.27, 3.41], "O34": [10.47, 9.76, 9.39], "O35": [6.62, 10.16, 8.02], "O36": [7.5, 7.43, 7.02], "O37": [8.22, 11.14, 3.24], "O38": [4.53, 4.53, 3.59], "O39": [2.88, 10.68, 7.85], "O40": [2.23, 1.72, 4.78], "O41": [12.05, 2.77, 4.82], "O42": [4.06, 8.24, 8.88], "O43": [1.07, 4.83, 1.25], "O44": [1.99, 1.24, 1.35], "O45": [6.71, 0.77, 1.41], "O46": [2.02, 9.15, 2.35], "O47": [4.07, 1.72, 3.01], "O48": [1.27, 4.81, 7.3], "O49": [8.82, 11.04, 6.89], "O50": [2.09, 5.13, 4.17], "O51": [11.42, 6.93, 7.8], "O53": [7.74, 5.17, 10.87], "O54": [7.6, 8.63, 3.15], "O55": [11.51, 1.89, 1.79], "O56": [8.96, 2.34, 5.5], "O58": [4.16, 3.6, 1.2], "O59": [4.71, 1.27, 5.55], "O60": [8.84, 9.97, 0.02], "O61": [8.86, 2.32, 1.93], "O62": [9.53, 6.38, 5.85], "O63": [8.86, 7.78, 9.47], "O64": [5.55, 0.42, 9.87], "O65": [7.29, 3.23, 9.28], "O66": [1.79, 6.85, 11.85], "O67": [12.34, -0.4, 11.62], "O68": [1.99, 8.07, 7.48], "O69": [0.01, 9.66, 6.59], "O70": [3.1, 1.79, 10.36], "O71": [0.61, 7.56, 5.17], "O72": [5.7, 5.52, 8.82], "O73": [10.93, 3.65, 8.0], "O74": [9.58, 9.27, 4.72], "O75": [3.75, 7.03, 3.8], "O76": [2.93, 11.01, 3.77], "O77": [1.01, 2.99, 9.33], "O78": [5.99, 5.54, 1.57], "O79": [4.22, 8.77, 5.64], "O80": [2.59, 4.66, 10.46], "O81": [4.01, 10.61, 1.21], "O82": [11.92, 4.93, 11.09], "O83": [8.07, 4.98, 7.67], "O84": [8.62, 5.94, 1.51], "O86": [7.35, -1.51, 5.67], "O87": [11.8, 0.27, 5.4], "O88": [6.75, 7.71, 0.3], "O89": [7.17, 2.71, 11.81], "Si92": [7.29, 2.23, 1.6], "Si93": [6.64, 4.36, 8.25], "Si94": [7.97, 3.56, 10.71], "Si95": [0.56, 8.13, 6.71], "Si96": [6.87, -0.5, 9.79], "Si97": [8.0, 6.04, 6.35], "Si98": [3.36, 10.02, 2.53], "Si99": [8.13, 9.8, 4.14], "Si100": [5.27, 4.23, 2.16], "Si101": [7.21, 6.25, 0.74], "Si102": [0.44, 0.87, 1.21], "Si103": [1.45, 5.35, 11.42], "Si104": [9.78, 8.73, 10.45], "Si107": [7.22, 10.94, 6.68], "Si108": [3.68, 1.01, 4.38], "Si109": [2.61, 3.15, 9.72], "P110": [4.71, 8.19, 4.39]}}, {"charge": "0", "unpaired_electrons": 0, "carriers": "on or beside the defect", "lowest_of_the_charges_tried_at_fermi_levels": "above 3.13 eV and below 5.49 eV", "formation_energy_in_r2scan_ev": 5.41, "bonds_of_the_added_P": "O at 1.57, O at 1.67, O at 1.68 Å", "unpaired_electrons_tried_in_either_method": [0, 2], "starts": {"HSE06": 1, "r²SCAN": 30}, "largest_force_ev_per_angstrom": 0.038, "relaxed_positions_of_atoms_that_moved_over_0.15_angstrom": {"La1": [6.34, 7.77, 9.27], "La2": [6.76, 2.85, 5.19], "La3": [6.57, 9.87, 1.3], "La4": [9.7, 0.65, -0.34], "La5": [0.36, 9.32, 0.18], "La6": [9.22, 1.75, 7.98], "La7": [9.49, 7.13, 3.44], "La8": [0.73, -0.21, 8.87], "La9": [10.54, 4.15, 1.44], "La10": [0.35, 10.01, 3.99], "La12": [4.56, 1.27, 7.9], "La13": [1.38, 6.99, 2.77], "La14": [9.5, 8.75, 7.2], "La15": [10.15, 1.16, 3.9], "La16": [2.13, 3.23, 2.64], "La17": [11.37, 4.9, 5.76], "La18": [10.28, 5.69, 9.62], "La19": [4.31, 1.32, 0.48], "O20": [10.88, 0.86, 9.28], "O21": [4.07, 5.68, 6.0], "O22": [7.21, 5.18, 5.2], "O23": [6.92, 0.88, 7.05], "O24": [5.86, 3.38, 7.2], "O25": [1.63, 9.41, 9.64], "O26": [8.15, 0.39, 9.85], "O27": [4.48, 9.25, 3.12], "O28": [11.95, -0.55, 2.59], "O29": [6.42, 9.81, 10.51], "O30": [9.51, 3.27, 10.72], "O31": [0.78, 2.15, 6.99], "O32": [10.74, 7.61, 11.06], "O33": [10.96, 5.23, 3.43], "O34": [10.44, 9.73, 9.42], "O35": [6.56, 10.16, 8.01], "O36": [7.4, 7.4, 7.04], "O37": [8.16, 11.16, 3.28], "O39": [2.84, 10.63, 7.77], "O40": [2.29, 1.83, 4.85], "O41": [12.06, 2.76, 4.8], "O42": [4.0, 8.22, 8.81], "O43": [1.07, 4.89, 1.27], "O44": [2.03, 1.21, 1.36], "O45": [6.78, 0.74, 1.36], "O46": [1.99, 9.33, 1.94], "O47": [4.1, 1.83, 3.02], "O48": [1.2, 4.81, 7.3], "O49": [8.79, 11.02, 6.91], "O50": [2.22, 5.13, 4.09], "O51": [11.31, 6.93, 7.91], "O53": [7.74, 5.15, 10.88], "O54": [7.6, 8.63, 3.14], "O55": [11.6, 1.95, 1.84], "O56": [9.02, 2.32, 5.5], "O58": [4.18, 3.7, 1.26], "O59": [4.72, 1.15, 5.52], "O60": [8.79, 9.96, 0.03], "O61": [8.92, 2.28, 1.89], "O62": [9.43, 6.4, 5.85], "O63": [8.77, 7.8, 9.46], "O64": [5.52, 0.42, 9.86], "O65": [7.23, 3.21, 9.29], "O66": [1.79, 6.88, 11.82], "O67": [12.33, -0.36, 11.63], "O68": [1.93, 8.01, 7.43], "O69": [-0.04, 9.59, 6.57], "O70": [3.09, 1.82, 10.38], "O71": [0.35, 7.35, 5.24], "O72": [5.64, 5.49, 8.84], "O73": [10.87, 3.63, 8.03], "O74": [9.53, 9.28, 4.74], "O75": [3.94, 6.97, 3.66], "O76": [2.77, 11.16, 3.55], "O77": [0.97, 2.99, 9.35], "O78": [6.08, 5.51, 1.63], "O79": [2.45, 8.7, 4.48], "O80": [2.56, 4.66, 10.46], "O81": [4.12, 10.74, 1.14], "O82": [11.91, 4.93, 11.11], "O83": [8.02, 4.97, 7.69], "O84": [8.67, 6.0, 1.48], "O86": [7.3, -1.53, 5.69], "O87": [11.91, 0.25, 5.41], "O89": [7.16, 2.69, 11.82], "Si91": [2.72, 9.15, 8.44], "Si92": [7.35, 2.2, 1.59], "Si93": [6.58, 4.33, 8.25], "Si94": [7.94, 3.54, 10.71], "Si95": [0.45, 8.04, 6.72], "Si96": [6.82, -0.52, 9.79], "Si97": [7.92, 6.02, 6.35], "Si98": [3.31, 10.13, 2.36], "Si99": [8.09, 9.8, 4.15], "Si101": [7.24, 6.26, 0.76], "Si103": [1.43, 5.37, 11.43], "Si104": [9.7, 8.71, 10.46], "Si107": [7.19, 10.93, 6.68], "Si108": [3.67, 1.07, 4.34], "Si109": [2.57, 3.16, 9.72], "P110": [3.99, 8.43, 4.49]}}, {"charge": "−1", "unpaired_electrons": 1, "carriers": "on or beside the defect", "lowest_of_the_charges_tried_at_fermi_levels": "above 5.49 eV", "formation_energy_in_r2scan_ev": 10.03, "correction_included_in_hse06_ev": 0.35, "bonds_of_the_added_P": "O at 1.55, O at 1.73 Å", "atoms_with_most_spin": [{"atom": "P110", "spin": 0.68}, {"atom": "O79", "spin": 0.12, "from_the_added_atom_angstrom": 1.6, "bonds": "P at 1.55, La at 2.35 Å"}], "other_minima": [{"uncorrected_energy_over_this_in_hse06_ev": -0.16, "unpaired_electrons": 1, "carriers": "some trapped elsewhere in the film"}], "unpaired_electrons_tried_in_either_method": [1], "starts": {"HSE06": 2, "r²SCAN": 24}, "largest_force_ev_per_angstrom": 0.025, "relaxed_positions_of_atoms_that_moved_over_0.15_angstrom": {"La2": [6.81, 2.86, 5.2], "La4": [9.84, 0.7, -0.4], "La5": [0.66, 9.41, 0.22], "La6": [9.27, 1.73, 7.96], "La7": [9.51, 7.11, 3.51], "La8": [0.87, -0.22, 8.87], "La9": [10.5, 4.1, 1.49], "La10": [0.42, 10.03, 4.02], "La12": [4.61, 1.24, 7.9], "La13": [1.24, 6.92, 2.76], "La15": [10.12, 1.12, 3.89], "La16": [2.3, 3.36, 2.78], "La17": [11.52, 4.92, 5.78], "La18": [10.42, 5.76, 9.62], "O20": [10.97, 0.86, 9.18], "O21": [4.18, 5.53, 6.01], "O22": [7.27, 5.18, 5.25], "O23": [6.92, 0.84, 7.06], "O24": [5.96, 3.36, 7.25], "O26": [8.2, 0.4, 9.88], "O27": [4.72, 9.66, 2.05], "O28": [12.21, -0.46, 2.6], "O29": [6.46, 9.85, 10.58], "O30": [9.58, 3.05, 10.85], "O31": [0.85, 2.22, 6.91], "O32": [10.96, 7.66, 11.03], "O33": [11.01, 5.24, 3.46], "O35": [6.59, 10.15, 8.07], "O36": [7.5, 7.37, 7.1], "O37": [8.2, 11.07, 3.32], "O38": [4.44, 4.84, 3.45], "O40": [2.28, 1.68, 4.8], "O43": [1.04, 4.84, 1.32], "O46": [2.02, 9.06, 2.25], "O47": [4.09, 1.84, 2.99], "O48": [1.26, 4.85, 7.38], "O49": [8.81, 11.0, 6.94], "O50": [2.08, 5.21, 4.32], "O51": [11.41, 6.95, 7.9], "O52": [6.37, 3.29, 2.74], "O53": [7.96, 5.09, 10.89], "O54": [7.63, 8.56, 3.22], "O55": [11.21, 1.76, 1.62], "O56": [9.02, 2.28, 5.53], "O58": [4.18, 3.72, 1.16], "O59": [4.74, 1.15, 5.47], "O60": [8.98, 10.01, 0.03], "O61": [8.73, 2.37, 2.19], "O62": [9.53, 6.34, 5.89], "O63": [8.92, 7.82, 9.5], "O64": [5.57, 0.45, 9.88], "O65": [7.34, 3.18, 9.34], "O66": [1.82, 6.81, 11.82], "O67": [12.47, -0.38, 11.59], "O68": [2.0, 7.95, 7.5], "O69": [0.03, 9.62, 6.65], "O70": [3.1, 1.69, 10.2], "O71": [0.41, 7.41, 5.24], "O72": [5.75, 5.47, 8.9], "O73": [10.92, 3.63, 8.02], "O74": [9.54, 9.24, 4.83], "O75": [3.58, 7.28, 4.03], "O76": [2.9, 11.1, 3.39], "O77": [1.0, 2.94, 9.32], "O78": [6.08, 5.6, 1.49], "O79": [2.34, 9.2, 5.11], "O80": [2.57, 4.56, 10.51], "O81": [2.81, 10.85, 0.67], "O82": [11.91, 4.85, 11.14], "O83": [8.11, 4.94, 7.73], "O84": [8.72, 5.95, 1.55], "O86": [7.3, -1.57, 5.74], "O87": [11.84, 0.25, 5.45], "O88": [6.94, 7.7, 0.21], "O89": [7.17, 2.73, 11.89], "Si90": [0.76, 1.86, 5.33], "Si92": [7.2, 2.27, 1.72], "Si93": [6.68, 4.3, 8.31], "Si94": [8.04, 3.46, 10.77], "Si95": [0.57, 8.08, 6.73], "Si96": [6.87, -0.5, 9.84], "Si97": [8.0, 5.99, 6.41], "Si98": [3.22, 10.13, 2.07], "Si99": [8.09, 9.73, 4.22], "Si100": [5.27, 4.37, 2.12], "Si101": [7.36, 6.25, 0.72], "Si103": [1.44, 5.3, 11.46], "Si104": [9.89, 8.74, 10.47], "Si107": [7.21, 10.9, 6.73], "Si108": [3.71, 0.99, 4.27], "P110": [3.79, 8.66, 5.05]}}]}